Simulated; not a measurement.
{"formula": "Mn2VO3(PO4)", "space_group": "Cm", "property": "lattice thermal conductivity", "of": {"temperature_K": 600}, "method": {"name": "the phonons' Boltzmann equation with three-phonon, four-phonon and isotope scattering but none by spins, and wave-like tunnelling between branches, on forces from r²SCAN+U", "program": "The DFT code, phono3py 4.13 and FourPhonon 1.3, with our own scripts for the force constants", "known_error": "In our tests near 300 K, some in PBEsol, crystals that were too anharmonic for this method or had imaginary modes came out at 0.3 to 4 times the measured value."}, "notes": ["The crystal is taken as perfectly ordered, and any mixing of its elements on one kind of site, as in a solid solution, would usually lower the conductivity, and greatly if their masses differ widely.", "The forces are those of the ferromagnetic state that was calculated, at 0 K. Heat that the spins carry is left out, and so is their scattering of phonons. That scattering would lower the lattice's part, above all where the spins are disordered. In our test at 300 K, MnF₂, MnO and MnTe, and NiO and Fe₂O₃ with a U, came out at 0.7 to 1.4 times their measured conductivities, but Cr₂O₃ at 3.4 times.", "An element's sites are numbered in the order in which the structure lists them.", "Wavevectors q are in the reciprocal axes of the conventional cell.", "The remaining notes are on the crystal's structure and ground state.", "In our tests on oxides of divalent Mn or Ni, the gap in r²SCAN with a U was mostly too narrow, by up to 1.8 eV.", "r²SCAN+U can choose the wrong magnetic order, or give one to a crystal that really has none."], "caution": "Some of these results are doubtful; see the notes after them.", "structure": {"cell": {"a": 6.581, "b": 8.641, "c": 4.781, "beta": 102.82}, "sites": [["Mn", "4b", 0, 0.1919, 0], ["V", "2a", 0.2712, 0, 0.5934], ["P", "2a", 0.7306, 0, 0.4071], ["O", "2a", 0.1245, 0, 0.2522], ["O", "2a", 0.5298, 0, 0.5276], ["O", "2a", 0.9106, 0, 0.6767], ["O", "4b", 0.2325, 0.3537, 0.2259], ["O", "4b", 0.2649, 0.1647, 0.7868]], "relaxed_in": "r²SCAN+U (U = 1.7 eV on Mn and 1 eV on V)", "starting_structure": "a calculated one from the Materials Project"}, "values": {"conductivity_W_per_m_K": null}, "ground_state": {"method": "r²SCAN+U", "program": "dft", "energy_above_hull_meV_per_atom": 0, "magnetic_order": "ferromagnetic"}, "notes_on_the_results": {"notes": ["The conductivity isn't settled, since at 600 K the calculated widths of its phonons are on average 8.8% of their frequencies, and we trust this perturbation theory only up to 8%. The fitted force constants give no imaginary phonon.", "The solution itself came to 1.58 W/(m K), as a mean over directions. That and the figures below may be far off, and count as no values. In our tests, crystals that were too anharmonic mostly came out at 0.4 to 0.9 times their measured conductivities, but CuI at 4 times. The force constants were fitted to the forces in 142 randomly displaced supercells, with Born charges found by perturbation theory with PBEsol+U, on the crystal as relaxed in that, with a U of 3.9 eV on Mn and 2.4 eV on V.", "By direction, the solution came to 1.53 W/(m K) along a, 1.53 along b and 1.65 along c, and its principal values are 1.52, 1.53 and 1.68. The lowest lies 14° from a.", "The heat capacity is 3.07 MJ/(m³ K). In displacements as large as classical thermal motion's, the cubic forces are 20% of the harmonic ones. The strongest bonds set that figure, which says little of a loosely held atom. Over all the modes, most of which carry little heat, the phonons' widths are on average 8.8% of their frequencies. Four-phonon collisions make 29% of the scattering of those that carry the heat.", "Half of the heat is carried by phonons below 70 cm⁻¹, and nine tenths below 264, in a spectrum that reaches 1111 and whose widest gap runs from 639 to 786. Half is carried by free paths of over 4.9 nm, in modes that hold 0.76% of the heat capacity. Half is carried by phonons that are faster than 3.0 km/s, and half by those that live longer than 1.3 ps. These medians follow whichever modes still carry the heat, so more scattering can raise them.", "By frequency, in steps of 50 cm⁻¹ from zero, the shares of the heat are 35, 34, 10, 6, 3, 3, 1, 1 and 1%, with 4% above 450. By branch, counted from the lowest at each wavevector, the first 6 carry 23, 28, 22, 3, 2 and 2%, and the other 27 together 21%.", "These are the 8 modes with the largest shares of the heat on this mesh of 770 wavevectors, each with its number of equivalent wavevectors, its frequency, speed and lifetime, and their joint share: branch 3 at q = (0, 0, 1/11), ×2, 44 cm⁻¹, 6.5 km/s, 9.8 ps, 5.7%; branch 1 at q = (0, 1/5, 1/11), ×4, 28 cm⁻¹, 3.0 km/s, 14 ps, 3.5%; branch 3 at q = (0, 1/5, 0), ×2, 48 cm⁻¹, 6.0 km/s, 5.3 ps, 3.4%; branch 3 at q = (0, 1/5, 1/11), ×4, 70 cm⁻¹, 6.4 km/s, 2.4 ps, 2.8%; branch 2 at q = (0, 1/5, 0), ×2, 32 cm⁻¹, 4.2 km/s, 6.8 ps, 2.1%; branch 2 at q = (1/7, 1/5, 0), ×4, 38 cm⁻¹, 4.0 km/s, 3.8 ps, 1.8%; branch 1 at q = (0, 1/5, 2/11), ×4, 46 cm⁻¹, 3.6 km/s, 5.8 ps, 1.6%; branch 3 at q = (1/7, 1/5, 0), ×4, 66 cm⁻¹, 5.9 km/s, 1.6 ps, 1.6%. The modes nearest Γ also stand for the longer waves that the mesh misses, so their shares, and those of the lowest frequencies, depend on the mesh. The four-phonon rates are sampled at random, so the lifetime and share of a mode that is scattered mostly that way can be far off.", "It would be 33% higher without four-phonon scattering, the same with one isotope of each element, and the same by relaxation times. Tunnelling between modes gives 42% of it, or 0.66 W/(m K), which is left out of the shares of the heat above. Our own correction for the longest sound waves, which phono3py's mesh samples poorly, gives 8% of the conductivity. In grains of 100 nm, whose walls scatter every phonon, it is 1.48 W/(m K), or 94% as much. That includes 0.66 W/(m K) of tunnelling, which was calculated again with the walls' scattering added to the modes' widths. Of the heat in those grains, tunnelling aside, half is carried below 72 cm⁻¹ and nine tenths below 286, and the lowest three branches carry 70%. With tunnelling, the conductivity within such a grain is 1.50 W/(m K) along a, 1.41 along b and 1.51 along c. Tunnelling isn't calculated again for the mean values without four-phonon scattering and with one isotope of each element, but is held at 0.66 W/(m K).", "By the fitted force constants, the lowest optical mode at Γ is 115 cm⁻¹, with 69% of its kinetic energy on O (43% on O2 and 13% on O4) and 28% on Mn; and the lowest mode of the waves that double the cell, at q = (1/2, 1/2, 0), is 70 cm⁻¹, with 36% of its kinetic energy on O (12% on O3), 30% on Mn and 25% on V. A mode can be low because its atoms are heavy, so these shares needn't show which atom is held most loosely.", "At 600 K its phonons are strongly damped. Heat then also shifts their frequencies, which is left out, and can change the value by a third or more.", "A separate calculation of its harmonic spectrum, by frozen waves, found no imaginary mode at its own wavevectors."]}, "run_times": {"this_property": ["Drawing of randomly displaced supercells: 2 s on 4 vCPUs (Intel Xeon).", "r²SCAN+U single point, 146 runs (spin-polarised): from 8 s (33 atoms, 18 k-points) to 54 s (55 atoms, 36 k-points) on 16 vCPUs, summing to 44 min.", "PBEsol+U single point, 2 runs (11 atoms, spin-polarised): 13 s (80 k-points) and 28 s (288 k-points) on 4 vCPUs (AMD EPYC).", "PBEsol+U relaxation (11 atoms, 80 k-points, spin-polarised, 7 steps): 33 s on 4 vCPUs (AMD EPYC).", "PBEsol+U single point with band energies, 2 runs (11 atoms, 288 k-points, spin-polarised): 18 s (bands at 146 k-points) and 18 s (bands at 31 k-points) on 16 vCPUs (AMD EPYC).", "PBEsol+U single point with band energies (11 atoms, 288 k-points, bands at 10 k-points, spin-polarised): 28 s on 4 vCPUs (AMD EPYC).", "PBEsol+U DFPT permittivity and Born charges with their ground state (11 atoms, 120 k-points, further k-points of its own for the field's response, spin-polarised): 34 s on 16 vCPUs (AMD EPYC).", "phono3py and FourPhonon, phonon Boltzmann transport with three-phonon scattering and randomly sampled four-phonon processes, after a fit of force constants to given forces (11 atoms, 770 three-phonon q-points): 7.1 min on 16 vCPUs (AMD EPYC).", "Together these used 14 vCPU-hours."]}}